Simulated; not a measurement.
{"formula": "Ir2S3", "space_group": "Pbcn", "property": "point defect", "of": {"defect": "interstitial Li"}, "method": {"name": "r²SCAN supercell at one k-point, searched from several starting structures in PBEsol, corrected for its size, and set against HSE06's band edges", "program": "VASP 6.6.1, with our DFT code for the band edges and the permittivity, and pydefect 0.10.1 for the correction", "known_error": "This sort of defect wasn't checked systematically, but donors' levels deeper than 0.1 eV were 0.4 eV from measured ones on average, and anion vacancies' 0.6 eV; formation energies were 0.5 eV off for Schottky and Frenkel pairs, nearly all in halides, and a like calculation of neutral oxygen vacancies was 0.8 eV off."}, "notes": ["Charges from +1 to −1 were calculated, in a supercell of 80 atoms whose images lie 12.1 Å apart. There, at one mean-value k-point, away from Γ, VASP relaxed nine defect structures with PBEsol, and then, with r²SCAN, the best at each charge that the defect held. A relaxation stops, often at its first step in the second functional, once it is predicted to gain under 4 meV more in the first or 8 meV in the second, and that gain is counted. One that runs out of steps may have up to 50 meV left. The size correction (after Kumagai and Oba) uses a static permittivity of 16.7 to 18.4 by axis.", "This method can miss carriers that trap themselves on low-spin Co in its oxides, so it may miss one on Ir here, and a shallow level may in truth be deep.", "Only its likeliest places were calculated, so a lower one may have been missed. Only the nearest neighbours are listed, so longer bonds may be left out."], "caution": "Some of these results are doubtful; see the notes after them.", "values": {"host_band_gap_eV": 1.78, "stable_charges": [1, 0], "transition_levels": [{"charges": "+1/0", "above_valence_band_eV": 1.73, "below_conduction_band_eV": 0.05, "kind": "shallow donor"}], "formation_energy_with_fermi_level_at_valence_band_top_eV": {"+1": 1.2, "0": 2.93}, "formation_energy_with_fermi_level_in_mid_gap_eV": 2.09, "growth_for_these_energies": {"favours_the_defect": "most", "chemical_potentials_from_elements_at_0_K_eV": {"Li": -1.87}, "in_equilibrium_with": ["elemental Ir", "solid LiIrS₂ (structure by analogy)"]}}, "structure": {"cell": {"a": 8.502, "b": 6.027, "c": 6.167}, "sites": [["Ir", "8d", 0.1078, 0.2493, 0.0297], ["S", "4c", 0, 0.5452, 0.25], ["S", "8d", 0.1502, 0.1093, 0.391]], "relaxed_in": "r²SCAN", "starting_structure": "a calculated one from the Materials Project"}, "ground_state": {"method": "r²SCAN", "program": "our DFT code", "energy_above_hull_meV_per_atom": 0, "magnetic_order": "none"}, "notes_on_the_results": {"notes": ["Aligned by the mean electrostatic potential, HSE06's valence-band top lies 0.42 eV below r²SCAN's, and its conduction-band bottom 0.32 eV above r²SCAN's, whose gap is 1.04 eV with the supercell's settings. These values leave out spin–orbit coupling, which narrows the ground state's gap by 0.04 eV. Unless it is said below, a deep level stays put while those edges move, so its depth changes by that edge's shift.", "The level (+1/0) is shallow: no deeper state of its electron was found by a search that began in PBEsol, and a hydrogen-like model with a calculated band mass of 1.2 free-electron masses binds it by roughly 0.053 eV.", "At a charge of +1, it has 4 S at 2.08 to 2.53 Å and 2 Ir at 2.29 to 2.41 Å.", "From its element at 0 K, whatever else that would form, it costs 1.87 eV less.", "With the Fermi level at the valence-band top, the formation energy is 4.93 eV at a charge of −1. By these runs that charge is never stable, and in a larger cell the defect may not keep it.", "Another form of this crystal is 1 meV per atom lower, so this one may be unstable to a distortion that this supercell can't hold.", "The remaining notes are on the crystal's structure and ground state.", "At its size, the gap in r²SCAN is typically 20 to 40% too narrow, by our tests, and can be under half the real one."]}, "run_times": {"this_property": ["Our DFT code, r²SCAN single point (20 atoms, 36 k-points): 16 s on 4 vCPUs (AMD EPYC).", "Our DFT code, HSE06 single point with band energies (20 atoms, 64 k-points, bands at 3 k-points): 4.0 min on 16 vCPUs (AMD EPYC).", "Our DFT code, r²SCAN single point with band energies (20 atoms, 64 k-points, bands at 4 k-points): 18 s on 4 vCPUs (AMD EPYC).", "Our DFT code, r²SCAN DFPT Γ-point phonons, permittivity and Born charges with their ground state (20 atoms, 72 k-points, further k-points of its own for the field's response): 2.4 min on 16 vCPUs (AMD EPYC).", "pydefect, finite-size charge corrections, 10 runs: 2 to 3 s each on 4 vCPUs, summing to 25 s.", "Its runs, timed or not, include those on the perfect crystal, and any on an element, but not those behind its hull of competing phases."]}}